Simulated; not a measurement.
{"formula": "CrFeRuGe", "space_group": "F-43m", "property": "orbital make-up of the electronic states", "method": {"name": "r²SCAN, with Löwdin's projections of the states", "program": "our DFT code", "known_error": "In our tests on 61 crystals, our DFT code and VASP agreed within 0.05 eV on a centre and 1 point on a share nine times in ten, but another choice of orbitals often changes a share by 10 to 60% of itself, and typically moves a centre by 0.1 eV, or by 0.3 for an early metal's d and 0.7 for a metal's p."}, "notes": ["Our DFT code projects the states on free atoms' orbitals, made orthogonal by Löwdin's method, and our own script averages over energy, so counts and shares are approximate.", "A shell's centre is the mean energy of the middle 80% of its filled states, over all its element's atoms, and its marks are the means around their 10% and 90% points. Its count includes its share of the bonds, so a formally empty shell has one too.", "Energies are from the Fermi level, and states are counted down to −12 eV, or −17 for Cr 3d, Ge 4s and Ge 4p. A shell may have gaps between its marks, so its centre is a mean and needn't be a level. Weight in a distant band can pull a mark far out, and the centre too.", "Densities of states are of both spins, and are converged to about 5%, except beside narrow peaks and in dips. Those at the Fermi level are averaged over about 0.1 eV, so beside a steep edge they take in its tail.", "The rest of the states lies in shells that aren't named, such as most elements' outer s, or in no orbital, as between the atoms. Most metals' empty p shells aren't projected on, so their neighbours' counts and shares take in part of that weight.", "The remaining notes are on the crystal's structure and ground state.", "r²SCAN puts the magnetic metals Cr, Fe and Co too low in energy beside many of their compounds, so one that has been made can seem unstable, most of all where that element is among its competing phases.", "r²SCAN can give a metal moments that are too large, or that the real one lacks, and can choose the wrong order."], "caution": "The crystal's structure or ground state is in some doubt; see the notes after the results.", "values": {"filled_shells": {"Cr 3d": {"electrons_per_atom": 5.0, "centre_eV": -2.32, "lower_mark_eV": -5.2, "upper_mark_eV": -0.8}, "Fe 3d": {"electrons_per_atom": 7.0, "centre_eV": -1.91, "lower_mark_eV": -4.1, "upper_mark_eV": -0.8}, "Ru 4d": {"electrons_per_atom": 7.5, "centre_eV": -3.27, "lower_mark_eV": -5.7, "upper_mark_eV": -1.2}, "Ge 4s": {"electrons_per_atom": 1.3, "centre_eV": -10.13, "lower_mark_eV": -11.3, "upper_mark_eV": -4.1}, "Ge 4p": {"electrons_per_atom": 3.0, "centre_eV": -4.79, "lower_mark_eV": -6.7, "upper_mark_eV": -1.8}}, "states_at_the_fermi_level_per_eV_per_atom": null, "mean_states_per_eV_per_atom_in_ranges_from_the_fermi_level": {"−1.5 to 0 eV": 0.98, "−0.3 to 0 eV": 0.041, "0 to 0.3 eV": 0.7, "0 to 1.5 eV": 0.76}, "shares_at_the_fermi_level_percent": {"Cr 3d": 40, "Fe 3d": 33, "Ru 4d": 19, "Ge 4p": 6, "Ge 4s": 1, "the rest": 2}, "states_at_the_fermi_level_per_eV_per_atom_of_its_element": null}, "structure": {"cell": {"a": 5.842}, "sites": [["Cr", "4a", 0, 0, 0], ["Fe", "4c", 0.25, 0.25, 0.25], ["Ru", "4d", 0.75, 0.75, 0.75], ["Ge", "4b", 0.5, 0.5, 0.5]], "relaxed_in": "r²SCAN", "starting_structure": "a calculated one from the Open Quantum Materials Database"}, "ground_state": {"method": "r²SCAN", "program": "our DFT code", "energy_above_hull_meV_per_atom": 153, "magnetic_order": "antiferromagnetic"}, "notes_on_the_results": {"notes": ["No value is given for the states at the Fermi level, since the states vary too steeply with energy there for an average to describe them.", "Within 1.5 eV of the Fermi level the density of states, per eV and atom and averaged over about 0.1 eV, is highest (1.96) at −0.80 eV. It stays above half of that from −2.68 to −0.58 eV, which reaches beyond those 1.5 eV. Within 1.5 eV of the Fermi level it is lowest (0.046) at −0.15 eV.", "The remaining notes are on the crystal's structure and ground state.", "In its magnetic order, a distortion shifts atoms by up to 0.02 Å, which is averaged out in the structure that is given."]}, "run_times": {"this_property": ["Our DFT code, r²SCAN single point with density of states (8 atoms, 10×10×10 k-mesh, 19×19×19 k-mesh for the density of states, spin-polarised): 71 s on 16 vCPUs (AMD EPYC)."]}}